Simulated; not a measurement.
{"formula": "C4H10Cl3N2O2U", "space_group": "P-1", "property": "magnetic ground state among collinear orders", "method": {"name": "r²SCAN+rVV10", "program": "dft", "known_error": "On compounds of Ce, Yb and the actinides in our tests, it told rightly whether a magnet has a net moment or is an antiferromagnet in 29 of 41, and gave moments to 30 of 43 that have no magnetic order. Its competing phases and elements may have used any of our builds. Put on one zero, their energies agreed within 0.13 meV per atom in nine of ten, but about one magnetic run in fifty ended in another state."}, "notes": ["The moments are spins alone, and a site's is that within a sphere whose radius is about 0.4 of its atom's shortest bond.", "The values with spin–orbit coupling rest on a further run, with no atom moved and the spins started along c. All the others leave it out. A small change in an actinide's spin doesn't show that the coupling matters little.", "A partly filled 5f shell has several states in r²SCAN, and a calculation can end in one that is up to 0.1 eV per atom above the lowest, with another gap and another ranking of the magnetic orders.", "The moments on uranium are the spins alone, without the orbital moment, which opposes the spin and is usually as large or larger. The real moments on uranium, and their order, may be quite different, or they may vanish.", "r²SCAN puts the filled 5f levels of uranium too high and the empty ones too low, so the real gap may be much wider than r²SCAN's.", "With spin–orbit coupling a gap in r²SCAN+rVV10 is usually too narrow, so it needn't be nearer the real one than the gap without."], "caution": "Some of these results are doubtful; see the notes after them.", "values": {"magnetic_order": "antiferromagnetic", "kind_of_order_is_decided_in_this_method": true, "net_moment_μB_per_formula_unit": 0.0, "site_moments_μB": {"U": [2.5, -2.5]}, "with_spin_orbit": {"sizes_of_spin_moments_μB": {"U": 2.39}}, "without_it_on_the_same_k_points": {"sizes_of_spin_moments_μB": {"U": 2.5}}, "list_of_orders": [{"order": "the ground state's order (spins opposed in all of the U–U pairs at 4.61 Å, none at 4.63 Å, all at 6.80 Å and none at 8.92 Å)", "energy_meV_per_magnetic_atom": -1.6}, {"order": "spins opposed in all of the U–U pairs at 4.61 Å, none at 4.63 Å, all at 6.80 Å and all at 8.92 Å", "energy_meV_per_magnetic_atom": -1.6}, {"order": "spins opposed in all of the U–U pairs at 4.61 Å, none at 4.63 Å, none at 6.80 Å and none at 8.92 Å", "energy_meV_per_magnetic_atom": -1.6}, {"order": "spins opposed in all of the U–U pairs at 4.61 Å, none at 4.63 Å, none at 6.80 Å and all at 8.92 Å", "energy_meV_per_magnetic_atom": -1.5}, {"order": "parallel spins", "energy_meV_per_magnetic_atom": 0}]}, "structure": {"cell": {"a": 6.954, "b": 8.619, "c": 10.305, "alpha": 110.54, "beta": 104.11, "gamma": 92.89}, "sites": [["N", "2i", 0.1465, 0.3073, 0.4594], ["N", "2i", 0.3558, 0.0459, 0.2051], ["H", "2i", 0.0949, 0.3416, 0.2955], ["H", "2i", 0.1307, 0.4896, 0.2431], ["H", "2i", 0.0911, 0.1048, 0.6502], ["H", "2i", 0.2505, 0.0017, 0.5446], ["H", "2i", 0.2654, 0.6776, 0.6721], ["H", "2i", 0.3899, 0.6378, 0.535], ["H", "2i", 0.3514, 0.1828, 0.7041], ["H", "2i", 0.4392, 0.1367, 0.9667], ["H", "2i", 0.4774, 0.3279, 0.0104], ["H", "2i", 0.4792, 0.5725, 0.6828], ["U", "2i", 0.1221, 0.7739, 0.043], ["C", "2i", 0.1802, 0.2262, 0.5281], ["C", "2i", 0.2203, 0.1225, 0.6119], ["C", "2i", 0.4112, 0.6696, 0.6503], ["C", "2i", 0.4604, 0.172, 0.2697], ["O", "2i", 0.0794, 0.3698, 0.2091], ["O", "2i", 0.4526, 0.7682, -0.0072], ["Cl", "2i", 0.1406, 0.9885, 0.8768], ["Cl", "2i", 0.213, 0.4359, 0.9491], ["Cl", "2i", 0.2627, 0.7435, 0.3091]], "relaxed_in": "r²SCAN+rVV10", "starting_structure": "a calculated one from the Open Quantum Materials Database"}, "ground_state": {"method": "r²SCAN+rVV10", "program": "dft", "energy_above_hull_meV_per_atom": 238}, "notes_on_the_results": {"notes": ["By their coarse meshes of k-points, the list's energies can be several meV off.", "Spins are opposed in all of the U–U pairs at 4.61 Å and in none at 4.63 Å. The spins form (0 1 −1) layers 3.5 to 4.1 Å apart, two up and two down.", "This is the lowest state found from 17 collinear starts. The list's distances and energies, per U, are from rougher runs with fewer k-points, on the structure relaxed from parallel spins. With the two compared states relaxed and with the full k-points, this state lies 1.6 meV per U below parallel spins. The list leaves out further states, from −1.0 up.", "The ground state's band edges weren't searched for again with spin–orbit coupling, so its gap with that may be too wide."]}}